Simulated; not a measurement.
{"property": "XPS core-level shifts at a defect", "host": "zinc-blende AlAs", "formula": "AlAs", "space_group": "F-43m", "defect": "a vacancy of As", "symbol": "v_As(+1)", "charge": 1, "series": ["Core-level shifts of the host's atoms around native defects in zinc-blende AlAs"], "method": "Every value is calculated by DFT, and not measured, in the plane-wave PAW program VASP 6.6.1. The cell has 216 sites, on a lattice from r²SCAN in our DFT code, with one mean-value k-point, a cutoff of 320 eV and the PAW files Al_GW and As_GW. The start is the lowest state of this charge in an earlier search of many sites, shapes and spins, in r²SCAN and HSE06. Its relaxation is in the meta-GGA r²SCAN, as a closed shell. That state's bonds, charges and core levels are used to choose at most three atoms, within 5.5 Å of the defect. On that structure, r²SCAN, the screened hybrid HSE06 and the GGA PBEsol give each one's binding energy as the difference of two total energies (ΔSCF), without and with a whole core hole. Its electron leaves the cell, the valence electrons relax, and the atoms and the other core electrons are held. The hole has no spin, and there is no spin–orbit coupling. Such an energy holds a constant of the PAW file, so only its shift is given, from a reference in the same supercell. Our own code aligns each cell with the perfect one by its far atoms' core levels, and takes out the potential of a charged defect's images, as Kumagai and Oba's point charges (Phys. Rev. B 89, 195205) in the crystal's calculated static permittivity. Bader charges are from critic2, with the smooth valence density summed in the whole density's basins, so they can differ from all-electron ones. The warm-ups start from neutral atoms' density, which in a charged cell draws a harmless warning from VASP's mixer (BRMIX).", "definitions": "A positive shift is to a higher binding energy. It's that between two peaks of one sample, with one Fermi level, in the limit of few defects. A defect that moves the Fermi level also moves all the peaks together, which isn't counted. A charged defect's own potential is counted, with no screening by free carriers or by a nearby defect of the other sign. The initial-state part is from the Kohn–Sham core level in the ground state, and the screening part is the rest, which is negative where the electrons screen the hole better than at the reference. The final state is the one that an SCF with a closed shell reached, and there are no satellites, widths or intensities. Few atoms lie beside a dilute defect, so a shift doesn't show that its peak could be seen. A small v is a vacancy.", "lab_check": "This method missed its lab check, whose mark was a mean miss of 25%. On 36 shifts of a host's atom with one or two known bonds changed, r²SCAN's mean miss was 0.63 eV, or 56% of the measured shifts' mean size (59% in HSE06 and 52% in PBEsol). Of the 34 that were measured at 0.3 eV or more, it gave 33 the right sign and 1 almost no shift, but it gave the smaller shift of Si–H in silicon the wrong sign. All are lines of O, C, Si, Ge or As, so no metal's line was checked, and none was measured at a lone defect in a bulk crystal. They are of the same bond at a surface, at an interface or in a film, where its strain, screening and charge differ. Our shift was too large in 13 of the 14 where our defect was charged (mostly O–H), and too small in 15 of the 22 where it was neutral. On 6 shifts between two forms of a guest, mostly in heavily doped or implanted samples, r²SCAN's mean miss was 2.55 eV (89%), with every sign right. Most of that miss is from two shifts in SiO₂ between forms of opposite charge, which it made about 2.5 times too large.", "known_error": "In our tests in r²SCAN, a cell about twice as large moved 35 shifts at 16 charged defects by a mean 0.02 eV (1.5% of their mean size) and at most 0.08, and 12 shifts at 6 neutral ones by a mean 0.04 eV (6%) and at most 0.15, at a deep defect in silicon. A cutoff of 600 eV with harder PAW files for the light elements moved 20 shifts by a mean 0.01 eV (0.7%). Like atoms' core levels in the perfect cells differ by up to 0.04 eV, and mostly by under 0.01, so a shift of under 0.1 eV means little. Searching 61 defects again, with three times the random moves, found a lower state at 7 of their 183 stable charges (4%).", "notes": ["Any electrons in the empty site are counted in its neighbours' Bader charges, and can be shared out unevenly among like atoms, so only their sum is reliable.", "With one k-point, atoms that should be alike beside a deep defect in silicon can differ in their places and shifts, and the most shifted of them is the one given. This host has shown the same error.", "In our tests on a few gas molecules, the frozen core of this PAW file for Al put two Al 2p shifts a mean 0.15 eV (12%) off all-electron ΔSCF's in PySCF.", "This PAW file for As freezes the shallow 3d shell that holds the hole, which can put its shifts off, above all beside O or F. "], "lines": [{"line": "Al 2p", "atom": "Al1", "which": "the Al whose bonds the defect changes most, or one of several such, which is on or near a site of its own, 2.4 Å from the nearest part of the defect", "neighbours_in_r²SCAN": "3 As at 2.46 Å", "Bader_charge_in_r²SCAN_e": 1.55, "against": "the line of Al in the perfect crystal", "shift_eV": {"r²SCAN": 0.42, "HSE06": 0.5, "PBEsol": 0.42}, "agreement_between_methods": "The three methods agree on the sign. They span 0.08 eV, or 18% of their mean size.", "parts_in_r²SCAN_eV": {"initial_state": 0.79, "screening": -0.37}, "alignment_and_images_included_in_r²SCAN_eV": 0.18, "reference_sites_in_r²SCAN": [{"neighbours": "4 As at 2.46 Å", "Bader_charge_e": 1.99}]}, {"line": "As 3d", "atom": "As16", "which": "of the As at and around the defect, the one with the largest initial-state shift, which is on or near a site of its own, 4.0 Å from the nearest part of the defect", "neighbours_in_r²SCAN": "4 Al at 2.45 to 2.49 Å", "Bader_charge_in_r²SCAN_e": -1.97, "against": "the line of As in the perfect crystal", "shift_eV": {"r²SCAN": 0.33, "HSE06": 0.33, "PBEsol": 0.3}, "agreement_between_methods": "The three methods agree on the sign. They span 0.03 eV, or 9% of their mean size.", "parts_in_r²SCAN_eV": {"initial_state": 0.39, "screening": -0.06}, "alignment_and_images_included_in_r²SCAN_eV": 0.17, "reference_sites_in_r²SCAN": [{"neighbours": "4 Al at 2.46 Å", "Bader_charge_e": -1.99}]}], "structure_in_r²SCAN": {"shape": "A 4-fold site of As is empty.", "largest_force_eV_per_Å": 0.02, "triplet_above_the_closed_shell_at_this_structure_and_k_point_eV": 1.51, "nearest_and_most_shifted_atoms": {"columns": "atom, x, y and z (Å from the defect's middle), Bader charge (e), and initial-state shift (eV; Al 2p and As 3d) from its own site in the perfect crystal, or for one of the defect's own atoms from its reference", "rows": ["Al1 -1.367 -1.365 -1.367 +1.55 +0.79", "Al2 -1.375 1.373 1.372 +1.56 +0.80", "Al3 1.374 1.375 -1.377 +1.56 +0.80", "Al4 1.386 -1.388 1.386 +1.59 +0.84", "As5 0.013 -2.802 -2.803 -1.97 +0.38", "As6 -2.803 -2.803 0.013 -1.97 +0.38", "As7 0.014 2.804 2.803 -1.97 +0.38", "As8 -2.803 0.013 -2.804 -1.97 +0.36", "As9 2.804 2.804 0.013 -1.97 +0.38", "As10 -2.805 -0.014 2.805 -1.97 +0.38", "As11 2.805 -0.014 -2.805 -1.97 +0.38", "As12 -2.806 2.806 -0.014 -1.97 +0.37", "As13 -0.013 2.807 -2.807 -1.97 +0.37", "As14 2.807 0.015 2.807 -1.97 +0.39", "As15 2.808 -2.808 -0.016 -1.97 +0.38", "As16 -0.015 -2.808 2.808 -1.97 +0.39"]}, "primitive_cell_Å": ["2.8394 -2.8394 0.0000", "-2.8394 0.0000 -2.8393", "2.8394 2.8394 0.0000"], "supercell_matrix": [[-3, -6, -3], [-3, 0, 3], [-3, 0, -3]], "nearest_image_Å": 17}, "run_times": ["r²SCAN relaxation in VASP, with core levels and a triplet's single point (215 atoms): 1,369 s on 16 vCPUs (AMD EPYC).", "r²SCAN relaxation of the perfect cell in VASP, with core levels (216 atoms): 472 s on 16 vCPUs (AMD EPYC).", "r²SCAN single point in VASP, and its Bader charges in critic2, 2 runs (215 to 216 atoms): 261 to 317 s each on 16 vCPUs (AMD EPYC).", "r²SCAN single points without a core hole and with each, in VASP, from a semilocal warm-up, 3 runs (215 to 216 atoms): 641 to 700 s each on 16 vCPUs (AMD EPYC).", "HSE06 single point without a core hole, in VASP, from a semilocal warm-up, 2 runs (215 to 216 atoms): 947 to 1,484 s each on 16 vCPUs (AMD EPYC).", "HSE06 single point with a core hole, in VASP, from a semilocal warm-up, 4 runs (215 to 216 atoms): 1,121 to 1,848 s each on 16 vCPUs (AMD EPYC).", "PBEsol single points without a core hole and with each, in VASP, from a semilocal warm-up, 3 runs (215 to 216 atoms): 235 to 577 s each on 16 vCPUs (AMD EPYC).", "PBEsol single point without a core hole, in VASP, from a semilocal warm-up (216 atoms): 310 s on 16 vCPUs (AMD EPYC)."]}